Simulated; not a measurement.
{"formula": "Ba8MgIn2", "space_group": "Immm", "property": "orbital make-up of the electronic states", "method": {"name": "r²SCAN, with Löwdin's projections of the states", "program": "our DFT code", "known_error": "In our tests on 61 crystals, our DFT code and VASP agreed within 0.05 eV on a centre and 1 point on a share nine times in ten, but another choice of orbitals often changes a share by 10 to 60% of itself, and typically moves a centre by 0.1 eV, or by 0.3 for an early metal's d and 0.7 for a metal's p."}, "notes": ["Our DFT code projects the states on free atoms' orbitals, made orthogonal by Löwdin's method, and our own script averages over energy, so counts and shares are approximate.", "A shell's centre is the mean energy of the middle 80% of its filled states, over all its element's atoms, and its marks are the means around their 10% and 90% points. Its count includes its share of the bonds, so a formally empty shell has one too.", "Energies are from the Fermi level, and states are counted down to −17 eV. A shell may have gaps between its marks, so its centre is a mean and needn't be a level. Weight in a distant band can pull a mark far out, and the centre too.", "Densities of states are of both spins, and are converged to about 5%, except beside narrow peaks and in dips. Those at the Fermi level are averaged over about 0.1 eV, so beside a steep edge they take in its tail.", "The rest of the states lies in shells that aren't named, such as most elements' outer s, or in no orbital, as between the atoms. Most metals' empty p shells aren't projected on, so their neighbours' counts and shares take in part of that weight.", "The empty d shell of Ba is projected on for the shares, and not for the counts.", "The d shell of Ba is wide enough to take in part of the neighbours' states, so its weight at the Fermi level can be too high.", "These states are calculated without spin–orbit coupling, which would split Ba 5p and In 5p."], "caution": "The crystal's structure or ground state is in some doubt; see the notes after the results.", "structure": {"cell": {"a": 5.933, "b": 10.06, "c": 17.333}, "sites": [["Ba", "4g", 0, 0.326, 0], ["Ba", "4i", 0, 0, 0.1436], ["Ba", "8l", 0, 0.2136, 0.3405], ["Mg", "2b", 0, 0.5, 0.5], ["In", "4j", 0.5, 0, 0.3042]], "relaxed_in": "r²SCAN", "starting_structure": "a calculated one from the Alexandria database"}, "values": {"filled_shells": {"Ba 5p": {"electrons_per_atom": 6.0, "centre_eV": -14.55, "lower_mark_eV": -15.0, "upper_mark_eV": -14.2}, "In 5s": {"electrons_per_atom": 1.7, "centre_eV": -4.84, "lower_mark_eV": -5.1, "upper_mark_eV": -3.9}, "In 5p": {"electrons_per_atom": 3.6, "centre_eV": -0.8, "lower_mark_eV": -2.4, "upper_mark_eV": -0.3}}, "states_at_the_fermi_level_per_eV_per_atom": 0.63, "mean_states_per_eV_per_atom_in_ranges_from_the_fermi_level": {"−1.5 to 0 eV": 0.99, "−0.3 to 0 eV": 0.83, "0 to 0.3 eV": 0.68, "0 to 1.5 eV": 1.27}, "shares_at_the_fermi_level_percent": {"Ba 5d": 70, "In 5p": 12, "the rest": 18}, "states_at_the_fermi_level_per_eV_per_atom_of_its_element": {"Ba 5d": 0.6, "In 5s": 0.015, "In 5p": 0.4}}, "ground_state": {"method": "r²SCAN", "program": "our DFT code", "energy_above_hull_meV_per_atom": 50, "magnetic_order": "ferrimagnetic"}, "notes_on_the_results": {"notes": ["Within 1.5 eV of the Fermi level the density of states, per eV and atom and averaged over about 0.1 eV, is highest (1.66) at −0.60 eV. It stays above half of that from −0.83 to −0.18 eV. Within 1.5 eV of the Fermi level it is lowest (0.45) at −1.00 eV.", "The remaining notes are on the crystal's structure and ground state.", "Another structure of this formula, one from Alexandria in space group C2/m, lies 40 meV per atom below the crystal.", "DFT often gives a metal weak moments that the real one lacks, so this one's may not be real."]}, "run_times": {"this_property": ["Our DFT code, r²SCAN single point with density of states, 2 runs (11 atoms, 7×7×7 k-mesh, 12×12×12 k-mesh for the density of states, spin-polarised): 2.4 to 5.7 min each on 16 vCPUs.", "Of these, the runs added for the analysis of the shells (methods run: r²SCAN) used 91 vCPU-minutes.", "Of these, the runs added for the analysis of the Fermi level (methods run: r²SCAN) used 38 vCPU-minutes.", "A calculation may also rest on runs that weren't added for it."]}}